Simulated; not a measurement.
{"property": "core-level binding energies and their shifts (XPS)", "surface": "bare Si₀.₅Ge₀.₅(100), with buckled dimers (p(2×2))", "species": "Ru(EtCp)2 (bis(ethylcyclopentadienyl)ruthenium), adsorbed whole. Its Ru is bonded to 1 Ge and 2 Si of the surface; 1 of its C is bonded to 1 Si of the surface. Within the adsorbate 4 Ru–C bonds opened and 1 Ru–H bond formed.", "structure_from": "r²SCAN+rVV10 in our DFT code relaxed it, after a search with a learned potential. It's the lowest structure found in which the adsorbate stays whole, and its reactions, which may lead lower, weren't searched for. In that functional it lies at -1.79 eV from the clean slab and the free adsorbate.", "series": ["Core levels after adsorption of compounds of Ru on bare Si₀.₅Ge₀.₅(100), with buckled dimers (p(2×2)), changing the ligands", "Core levels after adsorption of Ru(EtCp)2 on Si₀.₅Ge₀.₅(100), changing how the surface is ended"], "slab": "The slab was cut from the bulk crystal, with 7 atomic layers and an H-capped back. The lowest 2 layers and their H are held. Here its cell has 28 Si, 28 Ge, 34 H, Ru and 14 C in all, on 1.22 nm², which makes 0.82 of the added species per nm². The alloy is one random arrangement, with each layer half Ge and every dimer Si–Ge, whereas Ge gathers at a real face.", "definition": "A binding energy is the energy that takes one electron out of that atom's core shell, with the other electrons relaxed and the nuclei held, as in the main line of an X-ray photoelectron spectrum (XPS). It counts from the clean face's vacuum level, with the substrate's own lines held where they are on the clean face, as spectra are aligned in practice. A measured spectrum counts from the sample's Fermi level, and so lies several eV lower, so it's the distances between the lines here, the substrate's included, that compare with one. A shift is this line less the other, so that a positive one is a higher binding energy. Its initial-state part is the change in the depth of the shell's Kohn–Sham level without a hole, and its final-state part is the rest, which is negative where the hole is better screened. Satellites, multiplets and vibrations are left out.", "method": "Plane-wave PAW DFT in VASP 6.6.1, in r²SCAN, HSE06 and PBEsol, all on that one structure, with a cutoff of 450 eV, real-space projectors, Gaussian smearing of 0.05 eV, a shifted 2×2 mesh, and the Coulomb kernel cut off across the vacuum. The PAW files are Si_GW, Ge_d, H, Ru and C. Each energy is the difference of two self-consistent total energies, with and without the hole (ΔSCF). The hole is spherical and has no spin, and the rest of the core is frozen. The runs have no spin. The electron leaves the slab. Our own classical correction turns the thin slab, with a hole in every cell, into a thick solid with one hole. It treats the hole as a charge in a layered dielectric (after Komsa and Pasquarello, Phys. Rev. Lett. 110, 095505, 2013), whose permittivity is the slab's own answer to a field in r²SCAN. With a hole the bands' fillings are held, with few or no empty bands, so VASP's warnings of too few bands and of their order are expected. The energy is minimised until a step gains under 3 meV, or for at most 16 steps (twice, if those still gain over 30), in PBEsol from the ground state's orbitals, and then in each other functional from the last one's. That aims at the state which grows out of the ground state, though where the hole pulls an empty level down, electrons can drift into it. Ge's 3d shell is in the valence, so a hole in its 3p shell stands in for one in 3d. HSE06 took one point of that mesh, plus r²SCAN's change from there to the whole mesh. Charges are Bader's, from critic2, and count the hole's own. They're only a rough guide to a shift, since a hole makes its atom's basin swell, and the border between two atoms of one element moves easily. So a species' gain of Bader electrons overstates what the hole draws from the slab, most of all where its atom is bonded to the surface. A bond here is a distance within about 0.4 Å of the sum of two covalent radii.", "scale": "The calculation gives only differences, so each functional is made to match one measured line of each element, which no shift depends on: Ru 3d5/2 at 280 eV from the Fermi level in ruthenium (as given by the X-Ray Data Booklet), with HSE06 made to match r²SCAN on RuCp2 gas instead; C 1s at 290.84 eV in CH4 gas (as given by Wang and Chong, 2025); Si 2p3/2 at 107.1 eV in SiH4 gas (our estimate from the 107.3 eV that Ozaki et al., 2016 give for Si 2p, which we take for the doublet's centre); Ge 3d5/2 at 36.85 eV in GeH4 gas (our estimate from the unresolved doublet's 36.9 eV in Perry and Jolly, 1973, on a later calibration). ", "known_errors": "Our lab check was on bare and ended faces of Si, Ge, diamond and SiC, small organic molecules on Si and Ge, and bare III–V faces. r²SCAN missed 31 measured shifts between two lines of one element in one sample by 0.12 eV on average, or 25% of their mean size (HSE06 by 0.12 eV and PBEsol by 0.14 eV), and by 0.6 at most, and had the right sign in 24 of the 25 of 0.2 eV or more. It missed 6 distances between lines of unlike elements by 0.17 eV on average, or 0.06% (HSE06 by 0.16 eV and PBEsol by 0.24 eV), and by 0.3 at most. In a change of those from one species or surface to another it missed by 0.23 eV, or 25% of the changes' mean size. That met our own marks. It had no case like this one, with such a species on this sort of substrate, so these values' errors may be larger. A transition metal's own line in a compound is less sure: r²SCAN missed 6 measured shifts of Ti, Cr, Fe and Co between gases by 0.45 eV on average, or 18% (HSE06 by 0.30 eV). The scale of Ru is set in a metallic crystal, and carries over to other materials less well. On such scales r²SCAN's binding energies of gases were off from measurements by -0.1 to +0.1 eV for Sn, -1.2 to -0.3 eV for Ti, -1.1 to -0.3 eV for Cr, +0.3 to +0.4 eV for Fe and +0.2 to +0.9 eV for Co (at most 0.3%), and no other element was tested. A distance between such a line and another element's has that error too, and shifts between like compounds should be surer. On the molecules by which we chose the PAW files, r²SCAN's shifts differed on average from those of all-electron PySCF, whose whole core relaxes, by 0.34 eV for Ru (5%; 3 molecules; 0.07 eV in the final-state part alone), 0.05 eV for C (1%; 10 molecules; 0.03 eV in the final-state part alone), 0.18 eV for Si (7%; 6 molecules; 0.11 eV in the final-state part alone) and 0.04 eV for Ge (1%; 5 molecules; 0.10 eV in the final-state part alone). In tests on a few insulators and semiconductors, a line moved by 0.03 eV on average and 0.16 at most with the holes twice as far apart, at the same coverage (21 holes, in PBEsol); by 0.03 eV on average and 0.10 at most with a thicker slab (9 holes, in PBEsol); by 0.01 eV on average and 0.08 at most with a finer k-mesh (15 holes, in PBEsol); by 0.03 eV on average and 0.13 at most with a cutoff of 600 eV and exact projectors (9 holes, in r²SCAN). Between our thin slabs of one compound, the distance of the substrate's own lines from each other varies by up to about 0.4 eV (0.7 in SrTiO₃). No shift of a surface species from a free molecule was checked against measurements, and such a one also has the error of the face's vacuum level. The lines are for this coverage, and include the field of the species in the other cells. In three PBEsol tests outside metals, a quarter of the coverage moved a line by 0.14 to 0.37 eV, or 14 to 27% of the species' change to the vacuum level. A line also depends on its structure: bonds 0.02 Å shorter moved one molecule's Hf 4f by 0.22 eV.", "doubts_on_the_structure": ["It counts as whole, but has 4 Ru–C bonds stretched by over 18%, and so has gone part of the way to a reaction."], "substrate": {"about": "Its own lines are of a hole on one atom near the clean slab's middle, which is only 4 Å under its outermost atoms, moved by their initial-state shifts to the mean of that element's atoms there.", "binding_energy_eV": {"Si 2p3/2": {"r²SCAN": 104.21, "HSE06": 104.23, "PBEsol": 104.29}, "Ge 3d5/2": {"r²SCAN": 33.92, "HSE06": 33.94, "PBEsol": 33.93}}, "standard_deviation_of_those_atoms'_levels_in_r²SCAN_eV": {"Si": 0.13, "Ge": 0.08}, "electronic_permittivity_in_the_slab's_middle_in_r²SCAN": 13.3, "change_of_the_vacuum_level_from_the_clean_face's_in_r²SCAN_eV": -1.12}, "lines": [{"line": "Ru 3d5/2", "atom": "Ru1", "which_is": "Ru in Ru(EtCp)2, bonded to H and 6 C, and to 2 Si and Ge of the surface", "atoms_like_it_with_itself": 1, "bond_lengths_ang": {"H": [1.82], "C": [2.18, 2.18, 2.2, 2.22, 2.29, 2.33], "surface Si": [2.45, 2.6], "surface Ge": [2.46]}, "height_over_the_clean_face's_outermost_heavy_atom_ang": 0.9, "binding_energy_eV": {"r²SCAN": 285.42, "HSE06": 285.33, "PBEsol": 285.19}, "shifts": [{"from": "free Ru(EtCp)2's Ru bonded to 10 C", "eV": {"r²SCAN": -0.06, "HSE06": -0.15, "PBEsol": -0.24}, "initial-state_part_in_r²SCAN_eV": 2.16, "final-state_part_in_r²SCAN_eV": -2.22}], "in_r²SCAN": {"bader_charge_without_and_with_the_hole_e": [0.17, -0.1], "species'_gain_of_bader_electrons_with_the_hole": 0.71, "correction_for_the_hole's_images_already_included_eV": 2.55}}, {"line": "C 1s", "atom": "C2", "which_is": "C in Ru(EtCp)2, bonded to H and 2 C, and to Si of the surface", "atoms_like_it_with_itself": 1, "bond_lengths_ang": {"H": [1.1], "C": [1.48, 1.5], "surface Si": [1.94]}, "height_over_the_clean_face's_outermost_heavy_atom_ang": 1.4, "binding_energy_eV": {"r²SCAN": 289.34, "HSE06": 289.36, "PBEsol": 289.36}, "shifts": [{"from": "free Ru(EtCp)2's C bonded to H, 2 C and Ru (the one at 289.77 eV in r²SCAN, 1.43, 1.43 and 2.18 Å from its heavy neighbours)", "eV": {"r²SCAN": -0.42, "HSE06": -0.49, "PBEsol": -0.54}, "initial-state_part_in_r²SCAN_eV": 1.16, "final-state_part_in_r²SCAN_eV": -1.58}], "in_r²SCAN": {"bader_charge_without_and_with_the_hole_e": [-0.63, -1.37], "species'_gain_of_bader_electrons_with_the_hole": 0.32, "correction_for_the_hole's_images_already_included_eV": 2.67}}, {"line": "C 1s", "atom": "C3", "which_is": "C in Ru(EtCp)2, bonded to H, 2 C and Ru", "atoms_like_it_with_itself": 5, "bond_lengths_ang": {"H": [1.08], "C": [1.43, 1.44], "Ru": [2.18]}, "height_over_the_clean_face's_outermost_heavy_atom_ang": 2.8, "binding_energy_eV": {"r²SCAN": 289.9, "HSE06": 289.96, "PBEsol": 289.88}, "shifts": [{"from": "free Ru(EtCp)2's C bonded to H, 2 C and Ru (the mean of 5 such atoms, at 289.83 eV in r²SCAN, which lie from 289.76 to 289.88)", "eV": {"r²SCAN": 0.07, "HSE06": 0.05, "PBEsol": -0.08}, "initial-state_part_in_r²SCAN_eV": 1.78, "final-state_part_in_r²SCAN_eV": -1.71}], "in_r²SCAN": {"bader_charge_without_and_with_the_hole_e": [-0.15, -1.22], "species'_gain_of_bader_electrons_with_the_hole": 0.49, "range_of_the_like_atoms'_initial-state_shifts_from_this_one_eV": [-0.38, 0.07], "correction_for_the_hole's_images_already_included_eV": 2.73}}, {"line": "C 1s", "atom": "C4", "which_is": "C in Ru(EtCp)2, bonded to 3 C and Ru", "atoms_like_it_with_itself": 1, "bond_lengths_ang": {"C": [1.42, 1.43, 1.5], "Ru": [2.29]}, "height_over_the_clean_face's_outermost_heavy_atom_ang": 2.0, "doubt": "Its energy was slow to settle, probably as electrons drifted into a level that the hole pulls down. So every functional's value may include some or all of that transfer, and a measured line may be split, or lie higher. ", "binding_energy_eV": {"r²SCAN": 290.07, "HSE06": 290.14, "PBEsol": 290.07}, "shifts": [{"from": "free Ru(EtCp)2's C bonded to 3 C and Ru", "eV": {"r²SCAN": 0.11, "HSE06": 0.08, "PBEsol": -0.06}, "initial-state_part_in_r²SCAN_eV": 1.84, "final-state_part_in_r²SCAN_eV": -1.73}], "in_r²SCAN": {"bader_charge_without_and_with_the_hole_e": [-0.07, -1.21], "species'_gain_of_bader_electrons_with_the_hole": 0.47, "correction_for_the_hole's_images_already_included_eV": 2.68}}, {"line": "C 1s", "atom": "C5", "which_is": "C in Ru(EtCp)2, bonded to 2 H and 2 C", "atoms_like_it_with_itself": 2, "bond_lengths_ang": {"H": [1.09, 1.1], "C": [1.49, 1.53]}, "height_over_the_clean_face's_outermost_heavy_atom_ang": 2.4, "binding_energy_eV": {"r²SCAN": 290.06, "HSE06": 290.07, "PBEsol": 289.99}, "shifts": [{"from": "free Ru(EtCp)2's C bonded to 2 H and 2 C", "eV": {"r²SCAN": -0.37, "HSE06": -0.4, "PBEsol": -0.48}, "initial-state_part_in_r²SCAN_eV": 1.04, "final-state_part_in_r²SCAN_eV": -1.41}], "in_r²SCAN": {"bader_charge_without_and_with_the_hole_e": [0.06, -1.08], "species'_gain_of_bader_electrons_with_the_hole": 0.22, "range_of_the_like_atoms'_initial-state_shifts_from_this_one_eV": [0.0, 0.29], "correction_for_the_hole's_images_already_included_eV": 2.89}}, {"line": "C 1s", "atom": "C6", "which_is": "C in Ru(EtCp)2, bonded to 3 C", "atoms_like_it_with_itself": 1, "bond_lengths_ang": {"C": [1.37, 1.48, 1.49]}, "height_over_the_clean_face's_outermost_heavy_atom_ang": 2.3, "doubt": "Its energy was slow to settle, probably as electrons drifted into a level that the hole pulls down. So every functional's value may include some or all of that transfer, and a measured line may be split, or lie higher. ", "binding_energy_eV": {"r²SCAN": 289.15, "HSE06": 289.24, "PBEsol": 289.18}, "shifts": [{"from": "free Ru(EtCp)2's C bonded to 3 C and Ru", "eV": {"r²SCAN": -0.81, "HSE06": -0.82, "PBEsol": -0.94}, "initial-state_part_in_r²SCAN_eV": 1.05, "final-state_part_in_r²SCAN_eV": -1.86}], "in_r²SCAN": {"bader_charge_without_and_with_the_hole_e": [0.08, -1.17], "species'_gain_of_bader_electrons_with_the_hole": 0.36, "correction_for_the_hole's_images_already_included_eV": 2.75}}, {"line": "C 1s", "atom": "C7", "which_is": "C in Ru(EtCp)2, bonded to 3 H and C", "atoms_like_it_with_itself": 2, "bond_lengths_ang": {"H": [1.09, 1.09, 1.09], "C": [1.53]}, "height_over_the_clean_face's_outermost_heavy_atom_ang": 3.4, "binding_energy_eV": {"r²SCAN": 289.96, "HSE06": 289.95, "PBEsol": 289.87}, "shifts": [{"from": "free Ru(EtCp)2's C bonded to 3 H and C", "eV": {"r²SCAN": -0.32, "HSE06": -0.34, "PBEsol": -0.42}, "initial-state_part_in_r²SCAN_eV": 1.09, "final-state_part_in_r²SCAN_eV": -1.41}], "in_r²SCAN": {"bader_charge_without_and_with_the_hole_e": [-0.04, -1.1], "species'_gain_of_bader_electrons_with_the_hole": 0.25, "range_of_the_like_atoms'_initial-state_shifts_from_this_one_eV": [0.0, 0.13], "correction_for_the_hole's_images_already_included_eV": 3.06}}, {"line": "C 1s", "atom": "C8", "which_is": "C in Ru(EtCp)2, bonded to H and 2 C", "atoms_like_it_with_itself": 1, "bond_lengths_ang": {"H": [1.08], "C": [1.37, 1.43]}, "height_over_the_clean_face's_outermost_heavy_atom_ang": 3.0, "doubt": "Its energy was slow to settle, probably as electrons drifted into a level that the hole pulls down. So every functional's value may include some or all of that transfer, and a measured line may be split, or lie higher. ", "binding_energy_eV": {"r²SCAN": 289.15, "HSE06": 289.18, "PBEsol": 289.13}, "shifts": [{"from": "free Ru(EtCp)2's C bonded to H, 2 C and Ru (the one at 289.76 eV in r²SCAN, 1.43, 1.43 and 2.18 Å from its heavy neighbours)", "eV": {"r²SCAN": -0.61, "HSE06": -0.67, "PBEsol": -0.77}, "initial-state_part_in_r²SCAN_eV": 0.79, "final-state_part_in_r²SCAN_eV": -1.4}], "in_r²SCAN": {"bader_charge_without_and_with_the_hole_e": [-0.14, -1.23], "species'_gain_of_bader_electrons_with_the_hole": 0.32, "correction_for_the_hole's_images_already_included_eV": 2.83}}, {"line": "C 1s", "atom": "C9", "which_is": "C in Ru(EtCp)2, bonded to H and 2 C", "atoms_like_it_with_itself": 1, "bond_lengths_ang": {"H": [1.08], "C": [1.38, 1.43]}, "height_over_the_clean_face's_outermost_heavy_atom_ang": 2.6, "doubt": "Its energy was slow to settle, probably as electrons drifted into a level that the hole pulls down. So every functional's value may include some or all of that transfer, and a measured line may be split, or lie higher. ", "binding_energy_eV": {"r²SCAN": 289.09, "HSE06": 289.17, "PBEsol": 289.06}, "shifts": [{"from": "free Ru(EtCp)2's C bonded to H, 2 C and Ru (the one at 289.87 eV in r²SCAN, 1.43, 1.43 and 2.18 Å from its heavy neighbours)", "eV": {"r²SCAN": -0.79, "HSE06": -0.78, "PBEsol": -0.94}, "initial-state_part_in_r²SCAN_eV": 1.08, "final-state_part_in_r²SCAN_eV": -1.87}], "in_r²SCAN": {"bader_charge_without_and_with_the_hole_e": [0.01, -1.22], "species'_gain_of_bader_electrons_with_the_hole": 0.38, "correction_for_the_hole's_images_already_included_eV": 2.71}}, {"line": "Si 2p3/2", "atom": "Si10", "which_is": "surface Si bonded to 3 Si and Ge, and to Ru of the species", "atoms_like_it_with_itself": 1, "bond_lengths_ang": {"Si": [2.38, 2.39, 2.39], "Ge": [2.4], "species Ru": [2.6]}, "height_over_the_clean_face's_outermost_heavy_atom_ang": -1.7, "binding_energy_eV": {"r²SCAN": 104.32, "HSE06": 104.35, "PBEsol": 104.39}, "shifts": [{"from": "the substrate's own line", "eV": {"r²SCAN": 0.11, "HSE06": 0.12, "PBEsol": 0.1}, "initial-state_part_in_r²SCAN_eV": 0.07, "final-state_part_in_r²SCAN_eV": 0.04}], "in_r²SCAN": {"bader_charge_without_and_with_the_hole_e": [-0.1, -1.14], "correction_for_the_hole's_images_already_included_eV": 2.44}}, {"line": "Ge 3d5/2", "atom": "Ge11", "which_is": "surface Ge bonded to 2 Si and Ge, and to Ru of the species", "atoms_like_it_with_itself": 1, "bond_lengths_ang": {"Si": [2.4, 2.44], "Ge": [2.41], "species Ru": [2.46]}, "height_over_the_clean_face's_outermost_heavy_atom_ang": -0.7, "binding_energy_eV": {"r²SCAN": 33.86, "HSE06": 33.93, "PBEsol": 33.89}, "shifts": [{"from": "the substrate's own line", "eV": {"r²SCAN": -0.06, "HSE06": -0.01, "PBEsol": -0.03}, "initial-state_part_in_r²SCAN_eV": 0.09, "final-state_part_in_r²SCAN_eV": -0.15}], "in_r²SCAN": {"bader_charge_without_and_with_the_hole_e": [-0.1, -0.61], "correction_for_the_hole's_images_already_included_eV": 2.47}}, {"line": "Si 2p3/2", "atom": "Si12", "which_is": "surface Si bonded to Si and 2 Ge, and to Ru of the species", "atoms_like_it_with_itself": 1, "bond_lengths_ang": {"Si": [2.39], "Ge": [2.46, 2.51], "species Ru": [2.45]}, "height_over_the_clean_face's_outermost_heavy_atom_ang": -0.4, "binding_energy_eV": {"r²SCAN": 104.15, "HSE06": 104.21, "PBEsol": 104.26}, "shifts": [{"from": "the substrate's own line", "eV": {"r²SCAN": -0.06, "HSE06": -0.01, "PBEsol": -0.04}, "initial-state_part_in_r²SCAN_eV": 0.13, "final-state_part_in_r²SCAN_eV": -0.19}], "in_r²SCAN": {"bader_charge_without_and_with_the_hole_e": [0.26, -0.63], "correction_for_the_hole's_images_already_included_eV": 2.46}}, {"line": "Si 2p3/2", "atom": "Si13", "which_is": "surface Si bonded to 2 Si and Ge, and to C of the species", "atoms_like_it_with_itself": 1, "bond_lengths_ang": {"Si": [2.35, 2.38], "Ge": [2.44], "species C": [1.94]}, "height_over_the_clean_face's_outermost_heavy_atom_ang": -0.6, "binding_energy_eV": {"r²SCAN": 104.38, "HSE06": 104.43, "PBEsol": 104.45}, "shifts": [{"from": "the substrate's own line", "eV": {"r²SCAN": 0.17, "HSE06": 0.2, "PBEsol": 0.16}, "initial-state_part_in_r²SCAN_eV": 0.04, "final-state_part_in_r²SCAN_eV": 0.13}], "in_r²SCAN": {"bader_charge_without_and_with_the_hole_e": [0.54, -0.53], "correction_for_the_hole's_images_already_included_eV": 2.49}}], "agreement_of_the_functionals": {"shifts_whose_sign_they_agree_on": 8, "shifts_whose_sign_they_disagree_on": 0, "other_shifts_within_0.1_eV_of_zero_in_one_or_more": 5, "their_mean_span": "0.11 eV, or 36% of the shifts' mean size"}, "clean_face's_top_atoms'_binding_energies_in_r²SCAN_eV": ["Ge bonded to Si and 2 Ge, 0.0 Å deep: 33.40", "Si bonded to 3 Ge, 0.9 Å deep: 104.36", "Ge bonded to 2 Si and Ge, 0.0 Å deep: 33.38", "Ge bonded to 3 Si, 0.1 Å deep: 33.32", "Si bonded to Si and 2 Ge, 0.9 Å deep: 104.31", "Si bonded to 2 Si and Ge, 0.9 Å deep: 104.28", "Ge bonded to Si and 3 Ge, 1.5 Å deep: 33.81", "Si bonded to Si and 3 Ge, 1.6 Å deep: 104.17"], "structure": {"about": "In Å, with z along the outward normal. The atoms with lines are numbered, and the rest of the species and the slab's nearest atoms follow.", "cell_ang": [[11.067, 0.0, 0.0], [0.0, 11.067, 0.0], [0.0, 0.0, 24.0]], "atoms": ["Ru1 0.00 0.00 0.00", "C2 -3.28 0.77 0.49", "C3 1.06 0.05 1.90", "C4 0.25 -1.99 1.11", "C5 -5.57 1.45 1.58", "C6 -4.09 1.61 1.41", "C7 -5.90 0.31 2.55", "C8 -3.25 2.39 2.14", "C9 -1.90 2.14 1.75", "Si10 0.30 0.03 -2.58", "Ge11 -1.70 -0.83 -1.57", "Si12 0.84 1.94 -1.25", "Si13 -3.45 0.86 -1.44", "C 0.00 -0.92 2.01", "C -0.51 -3.27 0.96", "C -1.94 -3.24 1.48", "C 1.43 -1.64 0.38", "C 1.95 -0.41 0.89", "H -0.84 -0.84 2.68", "H -0.49 -3.58 -0.09", "H 0.06 -4.05 1.50", "H -1.97 -3.02 2.55", "H -2.42 -4.21 1.32", "H -2.52 -2.48 0.96", "H 1.88 -2.25 -0.39", "H 2.87 0.06 0.57", "H 1.17 0.94 2.50", "C -1.86 1.16 0.79", "H -3.50 -0.29 0.66", "H -5.98 2.39 1.96", "H -6.04 1.27 0.61", "H -5.42 0.47 3.51", "H -5.56 -0.65 2.15", "H -6.98 0.23 2.71", "H -3.56 3.11 2.89", "H -1.04 2.72 2.08", "H -1.13 1.43 -0.06", "Si -5.26 -0.23 -2.46", "Si 1.72 -1.47 -3.78", "Si -2.38 2.71 -2.49", "Si -1.14 1.34 -3.96", "Ge -2.54 -2.87 -2.54", "Ge 2.92 2.73 -2.28", "Ge -0.81 3.80 -0.92", "Si 3.23 8.20 -2.57", "Ge -6.23 -1.91 -0.95", "Si 2.36 6.17 -1.79", "Ge 0.27 5.35 -2.48", "Ge -3.93 -1.42 -4.06", "Ge 1.71 4.01 -3.99", "Si -4.64 -3.55 -1.74"]}, "run_times": ["the ground state of a slab in VASP, in PBEsol and then r²SCAN, with its answer to a field (105 atoms): 1,197 s on 16 vCPUs (AMD EPYC).", "the ground state of a slab in VASP, in PBEsol and then r²SCAN and then HSE06 (105 atoms): 1,928 s on 16 vCPUs (AMD EPYC).", "a core hole of a slab in VASP, in PBEsol and then r²SCAN, 13 runs (105 atoms): 375 to 902 s each on 16 vCPUs (AMD EPYC, Intel Xeon).", "a core hole of a slab in VASP, in PBEsol and then r²SCAN and then HSE06, 13 runs (105 atoms): 718 to 1,608 s each on 16 vCPUs (AMD EPYC, Intel Xeon)."]}